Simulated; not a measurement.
{"formula": "In2O3", "space_group": "Ia-3", "property": "point defect", "of": {"defect": "Si on In's site", "site": ["In", "8a", 0, 0, 0]}, "method": {"name": "r²SCAN supercell at one k-point, searched from several starting structures in PBEsol, corrected for its size, and set against HSE06's band edges, with the energies of the states that are stable or nearly so from a larger supercell of 160 atoms", "program": "VASP 6.6.1, with our DFT code for the band edges and the permittivity, and pydefect 0.10.1 for the correction", "known_error": "Twenty donors' levels were 0.15 eV from measured ones on average, but the seven deeper than 0.1 eV were 0.4 off and the worst 1.4; formation energies were 0.5 eV off for Schottky and Frenkel pairs, nearly all in halides, and a like calculation of neutral oxygen vacancies was 0.8 eV off; those tests had no larger supercell."}, "notes": ["Only the nearest neighbours are listed, so longer bonds may be left out. An element's sites are numbered in the order in which the structure lists them. HSE06 often makes so wide a gap too narrow, by a few tenths of an eV or, in the widest, by over 2 eV, so levels may lie further from one edge or both than is given, and one just inside the true gap may be missed. The edges' error also passes into the formation energies of charged states, and of those with a shallow or localised carrier.", "The remaining notes are on the crystal's structure and ground state.", "The gap of an oxide of Zn, Cd, In or tetravalent Sn in r²SCAN is often half the real one."], "caution": "Some of these results are doubtful; see the notes after them.", "values": {"host_band_gap_eV": 2.6, "stable_charges": [1, 0], "further_charges_may_be_stable": true, "transition_levels": [{"charges": "+1/0", "above_valence_band_eV": 2.57, "below_conduction_band_eV": 0.03, "kind": "shallow donor"}], "formation_energy_with_fermi_level_at_valence_band_top_eV": {"+1": -1.32, "0": 1.25}, "formation_energy_with_fermi_level_in_mid_gap_eV": -0.02, "growth_for_these_energies": {"favours_the_defect": "most", "chemical_potentials_from_elements_at_0_K_eV": {"Si": -3.05, "In": -0.03}, "in_equilibrium_with": ["solid InO from Alexandria", "solid In₂Si₂O₇ from the Materials Project"]}}, "structure": {"cell": {"a": 10.158}, "sites": [["In", "8a", 0, 0, 0], ["In", "24d", 0.2839, 0, 0.25], ["O", "48e", 0.0954, 0.1402, 0.6321]], "relaxed_in": "r²SCAN", "starting_structure": "a measured one from the Crystallography Open Database"}, "ground_state": {"method": "r²SCAN", "program": "our DFT code", "energy_above_hull_meV_per_atom": 0, "magnetic_order": "none"}, "notes_on_the_results": {"notes": ["Charges from +1 to −1 were calculated, in a supercell of 80 atoms whose images lie 10.2 Å apart. There, at one mean-value k-point, away from Γ, VASP relaxed 22 defect structures with PBEsol, and then, with r²SCAN, the best at each charge that the defect held. A relaxation stops, often at its first step in the second functional, once it is predicted to gain under 4 meV more in the first or 8 meV in the second, and that gain is counted. One that runs out of steps may have up to 50 meV left. The size correction (after Kumagai and Oba) uses a static permittivity of 10.5. Each of two sites of In had its own search through the charges. The numbers here are for the site In1, on which the defect costs least in r²SCAN, to within 0.05 eV, at a charge of +1.", "Aligned by the mean electrostatic potential, HSE06's valence-band top lies 0.72 eV below r²SCAN's, and its conduction-band bottom 0.21 eV above r²SCAN's, whose gap is 1.66 eV with the supercell's settings. Unless it is said below, a deep level stays put while those edges move, so its depth changes by that edge's shift.", "With r²SCAN, VASP also relaxed the states that are stable or nearly so in a larger supercell, of 160 atoms whose images lie 14.4 Å apart, and corrected them likewise. That changed their energies by −0.06 eV at +1. The results include those changes, while the structures and any other state's energy are the first cell's. Counting from the valence-band top, the first cell alone gave (+1/0) shallow, about 0.026 eV from the conduction-band bottom by a hydrogen-like model.", "The level (+1/0) is shallow: no deeper state of its electron was found by a search that began in PBEsol, and a hydrogen-like model with a calculated band mass of 0.21 free-electron masses binds it by roughly 0.026 eV.", "At a charge of +1, it has 6 O at 1.86 Å, where In had 6 O at 2.18 Å.", "At a charge of −1 the extra electrons spread widely from each of the search's usual starting structures that settled in PBEsol, whose conduction band lies too low. So three distorted starting structures were relaxed again at a k-point where that band lies 1.64 eV higher. None gave a settled structure with those electrons localised in the gap. A DX centre isn't ruled out.", "The levels on the other site are only for information, and are from r²SCAN's energies in the first supercell, counted from HSE06's valence-band top. On In2 it costs 0.38 eV more in mid-gap, and has (+1/0) shallow, about 0.026 eV from the conduction-band bottom by a hydrogen-like model.", "O₂ is taken as no richer than at 1000 K and 1 bar, and all else is at 0 K. With the Fermi level less than 1.32 eV above the valence-band top its energy is below zero, so it would form until it had pushed the Fermi level back.", "The functionals r²SCAN, HSE06 and DD-RSH-CAM agree that this defect can turn positive (a donor level), and that it is stable at a charge of +1 and 0. A level counts here however deep it is, and needn't dope the crystal. Further charges may be stable in each. The one level that can be compared is (+1/0): r²SCAN, HSE06 and DD-RSH-CAM make it shallow by the same hydrogen-like model, and differ by under 1% of the gap. These results aren't independent: each hybrid starts from r²SCAN's structures and spins and tries no other charge, and r²SCAN takes HSE06's band edges.", "Across a series of dopants on In's site in this crystal, r²SCAN and HSE06 mostly agree on the trend of the levels that both give as values. Among 13 dopants, 40 pairs of those levels have the same charges and lie at least 5% of the gap apart in some functional, and both put 38 of these pairs in the same order. That leaves out any level that one of them doesn't settle, on which they may agree less. On whether a dopant can turn positive, negative, both or neither anywhere in the gap, they agree for 12 of the 14 whose stable charges both give. DD-RSH-CAM has too few of those levels to be compared."]}, "run_times": {"this_property": ["Our DFT code, r²SCAN single point (40 atoms, 3×3×3 k-mesh): 7 s on 4 vCPUs (AMD EPYC).", "Our DFT code, HSE06 single point with band energies (40 atoms, 3×3×3 k-mesh, bands at 4 k-points): 1.7 min on 32 vCPUs (AMD EPYC).", "Our DFT code, r²SCAN single point with band energies (40 atoms, 32 k-points, bands at 4 k-points): 18 s on 4 vCPUs (AMD EPYC).", "Our DFT code, r²SCAN DFPT Γ-point phonons, permittivity and Born charges with their ground state (40 atoms, 3×3×3 k-mesh, further k-points of its own for the field's response): 2.6 min on 16 vCPUs (AMD EPYC).", "pydefect, finite-size charge corrections, 21 runs: 2 to 3 s each on 4 vCPUs (Intel Xeon), summing to 43 s.", "Its runs, timed or not, include those on the perfect crystal, and any on an element, but not those behind its hull of competing phases."]}}